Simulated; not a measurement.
{"series": "Ions by the loss of MeCp from Ni(MeCp)X, in the gas", "what_changes": "the ligand X", "about": "These values are gathered from the members' own records, and the series may have further members that aren't given here. A pair of members is compared in the methods that have both. The methods disagree on it if two put it in opposite orders, each by more than any stated margin, and it's otherwise too close to tell if one is within that margin. Signs are counted likewise. A percentage is null where the mean size is within the margin. Agreement between methods doesn't show that they're right.", "quantities": [{"quantity": "the threshold at 0 K of dissociative attachment, with the electron on what is lost, in eV", "methods_and_checks": ["A threshold is the least energy that an electron has to bring for the parts at rest, with no barrier or resonance calculated, and a negative one means that the step gives out energy. Single points in PySCF, in a triple-zeta basis with diffuse functions (quadruple zeta for CCSD(T)), on ωB97X-D3(BJ) structures, with a shared spin–orbit shift and, unless the value is vertical, zero-point energy. A member may never have been made. Each ion has the lowest form that any start reached. Other isomers weren't searched for, and may lie lower. Thresholds of attachment aren't checked against measurements."], "members": [{"member": "e⁻ + Ni(MeCp)2 → Ni(MeCp) + MeCp⁻ (X = MeCp, methylcyclopentadienyl)", "ωB97M-V": 1.81, "PBE0-D3(BJ)": 1.95, "r²SCAN-D4": 2.29, "B2GP-PLYP-D3(BJ)": 1.4}, {"member": "e⁻ + Ni(MeCp)(allyl) → Ni(allyl) + MeCp⁻ (X = allyl, allyl)", "ωB97M-V": 2.09, "PBE0-D3(BJ)": 2.13, "r²SCAN-D4": 2.64, "B2GP-PLYP-D3(BJ)": 2.66}, {"member": "e⁻ + Ni(MeCp)H → NiH + MeCp⁻ (X = H)", "note": "ωB97M-V is 0.41 eV from CCSD(T) for this value, so the main value is unsure. In the reference determinant of B2GP-PLYP-D3(BJ), NiH is a mixture of spins (⟨S²⟩ is 1.41, against 0.75 for a pure doublet), which makes B2GP-PLYP-D3(BJ) less sure.", "ωB97M-V": 1.04, "PBE0-D3(BJ)": 1.2, "r²SCAN-D4": 1.52, "B2GP-PLYP-D3(BJ)": 1.42, "CCSD(T)": 1.46}, {"member": "e⁻ + Ni(MeCp)F → NiF + MeCp⁻ (X = F)", "note": "ωB97M-V is 0.45 eV from CCSD(T) for this value, so the main value is unsure. In r²SCAN-D4, NiF slid away from the electronic state that it started in.", "ωB97M-V": 1.88, "PBE0-D3(BJ)": 2.09, "r²SCAN-D4": 2.33, "B2GP-PLYP-D3(BJ)": 1.46, "CCSD(T)": 2.33}, {"member": "e⁻ + Ni(MeCp)(OH) → Ni(OH) + MeCp⁻ (X = OH, hydroxo)", "note": "ωB97M-V is 0.47 eV from CCSD(T) for this value, so the main value is unsure. In the reference determinant of CCSD(T), Ni(OH) is a mixture of spins (⟨S²⟩ is 1.36, against 0.75 for a pure doublet), which makes CCSD(T) and B2GP-PLYP-D3(BJ) less sure. Its own record has more doubts.", "ωB97M-V": 1.77, "PBE0-D3(BJ)": 1.87, "r²SCAN-D4": 2.11, "B2GP-PLYP-D3(BJ)": 2.13, "CCSD(T)": 2.24}], "agreement": {"margin": 0.05, "all methods": {"on_each_member's_sign": {"agree": 5, "disagree": 0}, "on_each_pair's_order": {"agree": 4, "disagree": 2, "too_close_to_tell": 4}}, "PBE0-D3(BJ) against ωB97M-V": {"on_each_member's_sign": {"agree": 5, "disagree": 0}, "on_each_pair's_order": {"agree": 8, "disagree": 0, "too_close_to_tell": 2}, "mean_difference": 0.13, "mean_absolute_difference_as_percent_of_the_mean_size": 7.6, "mean_absolute_difference_in_changes_between_members_as_percent_of_their_mean_size": 18.1}, "r²SCAN-D4 against ωB97M-V": {"on_each_member's_sign": {"agree": 5, "disagree": 0}, "on_each_pair's_order": {"agree": 8, "disagree": 0, "too_close_to_tell": 2}, "mean_difference": 0.46, "mean_absolute_difference_as_percent_of_the_mean_size": 26.8, "mean_absolute_difference_in_changes_between_members_as_percent_of_their_mean_size": 20.4}, "B2GP-PLYP-D3(BJ) against ωB97M-V": {"on_each_member's_sign": {"agree": 5, "disagree": 0}, "on_each_pair's_order": {"agree": 6, "disagree": 1, "too_close_to_tell": 3}, "mean_difference": 0.096, "mean_absolute_difference_as_percent_of_the_mean_size": 24.9, "mean_absolute_difference_in_changes_between_members_as_percent_of_their_mean_size": 125.3}, "CCSD(T) against ωB97M-V": {"on_each_member's_sign": {"agree": 3, "disagree": 0}, "on_each_pair's_order": {"agree": 3, "disagree": 0}, "mean_difference": 0.447, "mean_absolute_difference_as_percent_of_the_mean_size": 28.6, "mean_absolute_difference_in_changes_between_members_as_percent_of_their_mean_size": 6.0}}}, {"quantity": "the threshold at 0 K of dissociative ionisation, in eV", "methods_and_checks": ["A threshold is the least energy that an electron has to bring for the parts at rest, with no barrier or resonance calculated, and a negative one means that the step gives out energy. Single points in PySCF, in a triple-zeta basis with diffuse functions (quadruple zeta for CCSD(T)), on ωB97X-D3(BJ) structures, with a shared spin–orbit shift and, unless the value is vertical, zero-point energy. A member may never have been made. Each ion has the lowest form that any start reached. Other isomers weren't searched for, and may lie lower. The check that follows covers only the members that are marked as within it. On 16 measured thresholds of dissociative ionisation (of halomethanes, three hydrides and three carbonyls), ωB97M-V is off by a mean of 0.25 eV (2.1%), which passes the limit of 3% that was set beforehand, as do its trends."], "members": [{"member": "e⁻ + Ni(MeCp)2 → Ni(MeCp)⁺ + MeCp + 2 e⁻ (X = MeCp, methylcyclopentadienyl)", "note": "The methods disagree on the spin of Ni(MeCp)⁺: the singlet is lower in B2GP-PLYP-D3(BJ), by up to 0.11 eV. The relaxed Ni(MeCp)⁺ is taken as the triplet in every method. ", "ωB97M-V": 10.12, "PBE0-D3(BJ)": 10.03, "r²SCAN-D4": 10.16, "B2GP-PLYP-D3(BJ)": 10.25}, {"member": "e⁻ + Ni(MeCp)(allyl) → Ni(allyl)⁺ + MeCp + 2 e⁻ (X = allyl, allyl)", "ωB97M-V": 10.42, "PBE0-D3(BJ)": 10.44, "r²SCAN-D4": 10.76, "B2GP-PLYP-D3(BJ)": 10.59}, {"member": "e⁻ + Ni(MeCp)H → NiH⁺ + MeCp + 2 e⁻ (X = H)", "note": "ωB97M-V is 0.48 eV from CCSD(T) for this value, so the main value is unsure.", "ωB97M-V": 11.23, "PBE0-D3(BJ)": 11.24, "r²SCAN-D4": 11.56, "B2GP-PLYP-D3(BJ)": 11.21, "CCSD(T)": 11.7}, {"member": "e⁻ + Ni(MeCp)F → NiF⁺ + MeCp + 2 e⁻ (X = F)", "note": "ωB97M-V is 0.51 eV from CCSD(T) for this value, so the main value is unsure.", "ωB97M-V": 12.71, "PBE0-D3(BJ)": 12.74, "r²SCAN-D4": 12.99, "B2GP-PLYP-D3(BJ)": 12.72, "CCSD(T)": 13.21}, {"member": "e⁻ + Ni(MeCp)(OH) → Ni(OH)⁺ + MeCp + 2 e⁻ (X = OH, hydroxo)", "note": "ωB97M-V is 0.52 eV from CCSD(T) for this value, so the main value is unsure.", "ωB97M-V": 11.73, "PBE0-D3(BJ)": 11.72, "r²SCAN-D4": 11.92, "B2GP-PLYP-D3(BJ)": 11.85, "CCSD(T)": 12.25}], "agreement": {"margin": 0.05, "all methods": {"on_each_member's_sign": {"agree": 5, "disagree": 0}, "on_each_pair's_order": {"agree": 10, "disagree": 0}}, "PBE0-D3(BJ) against ωB97M-V": {"on_each_member's_sign": {"agree": 5, "disagree": 0}, "on_each_pair's_order": {"agree": 10, "disagree": 0}, "mean_difference": -0.008, "mean_absolute_difference_as_percent_of_the_mean_size": 0.3, "mean_absolute_difference_in_changes_between_members_as_percent_of_their_mean_size": 4.2}, "r²SCAN-D4 against ωB97M-V": {"on_each_member's_sign": {"agree": 5, "disagree": 0}, "on_each_pair's_order": {"agree": 10, "disagree": 0}, "mean_difference": 0.236, "mean_absolute_difference_as_percent_of_the_mean_size": 2.1, "mean_absolute_difference_in_changes_between_members_as_percent_of_their_mean_size": 11.4}, "B2GP-PLYP-D3(BJ) against ωB97M-V": {"on_each_member's_sign": {"agree": 5, "disagree": 0}, "on_each_pair's_order": {"agree": 10, "disagree": 0}, "mean_difference": 0.082, "mean_absolute_difference_as_percent_of_the_mean_size": 0.8, "mean_absolute_difference_in_changes_between_members_as_percent_of_their_mean_size": 7.7}, "CCSD(T) against ωB97M-V": {"on_each_member's_sign": {"agree": 3, "disagree": 0}, "on_each_pair's_order": {"agree": 3, "disagree": 0}, "mean_difference": 0.497, "mean_absolute_difference_as_percent_of_the_mean_size": 4.2, "mean_absolute_difference_in_changes_between_members_as_percent_of_their_mean_size": 3.4}}}, {"quantity": "the threshold at 0 K of dissociative attachment, with the electron on what remains, in eV", "methods_and_checks": ["A threshold is the least energy that an electron has to bring for the parts at rest, with no barrier or resonance calculated, and a negative one means that the step gives out energy. Single points in PySCF, in a triple-zeta basis with diffuse functions (quadruple zeta for CCSD(T)), on ωB97X-D3(BJ) structures, with a shared spin–orbit shift and, unless the value is vertical, zero-point energy. A member may never have been made. Each ion has the lowest form that any start reached. Other isomers weren't searched for, and may lie lower. Thresholds of attachment aren't checked against measurements."], "members": [{"member": "e⁻ + Ni(MeCp)2 → Ni(MeCp)⁻ + MeCp (X = MeCp, methylcyclopentadienyl)", "note": "The singlet of Ni(MeCp)⁻ lies too close to its triplet to be sure of its spin.", "ωB97M-V": 2.8, "PBE0-D3(BJ)": 2.74, "r²SCAN-D4": 2.89, "B2GP-PLYP-D3(BJ)": 2.35}, {"member": "e⁻ + Ni(MeCp)(allyl) → Ni(allyl)⁻ + MeCp (X = allyl, allyl)", "ωB97M-V": 3.13, "PBE0-D3(BJ)": 2.98, "r²SCAN-D4": 3.35, "B2GP-PLYP-D3(BJ)": 3.62}, {"member": "e⁻ + Ni(MeCp)H → NiH⁻ + MeCp (X = H)", "note": "The methods disagree on the spin of NiH⁻: the singlet is lower in B2GP-PLYP-D3(BJ), by up to 0.58 eV. The relaxed NiH⁻ is taken as the triplet in every method. ωB97M-V is 0.38 eV from CCSD(T) for this value, so the main value is unsure.", "ωB97M-V": 2.3, "PBE0-D3(BJ)": 2.27, "r²SCAN-D4": 2.42, "B2GP-PLYP-D3(BJ)": 2.69, "CCSD(T)": 2.68}, {"member": "e⁻ + Ni(MeCp)F → NiF⁻ + MeCp (X = F)", "note": "The methods disagree on the spin of NiF⁻: the singlet is lower in B2GP-PLYP-D3(BJ), by up to 0.20 eV. The relaxed NiF⁻ is taken as the triplet in every method. ωB97M-V is 0.53 eV from CCSD(T) for this value, so the main value is unsure. Its own record has more doubts.", "ωB97M-V": 2.06, "PBE0-D3(BJ)": 2.11, "r²SCAN-D4": 2.2, "B2GP-PLYP-D3(BJ)": 2.15, "CCSD(T)": 2.58}, {"member": "e⁻ + Ni(MeCp)(OH) → Ni(OH)⁻ + MeCp (X = OH, hydroxo)", "note": "The methods disagree on the spin of Ni(OH)⁻: the singlet is lower in B2GP-PLYP-D3(BJ), by up to 0.42 eV. The relaxed Ni(OH)⁻ is taken as the triplet in every method. ωB97M-V is 0.42 eV from CCSD(T) for this value, so the main value is unsure.", "ωB97M-V": 2.39, "PBE0-D3(BJ)": 2.33, "r²SCAN-D4": 2.44, "B2GP-PLYP-D3(BJ)": 2.61, "CCSD(T)": 2.81}], "agreement": {"margin": 0.05, "all methods": {"on_each_member's_sign": {"agree": 5, "disagree": 0}, "on_each_pair's_order": {"agree": 7, "disagree": 3}}, "PBE0-D3(BJ) against ωB97M-V": {"on_each_member's_sign": {"agree": 5, "disagree": 0}, "on_each_pair's_order": {"agree": 10, "disagree": 0}, "mean_difference": -0.05, "mean_absolute_difference_as_percent_of_the_mean_size": 2.8, "mean_absolute_difference_in_changes_between_members_as_percent_of_their_mean_size": 16.3}, "r²SCAN-D4 against ωB97M-V": {"on_each_member's_sign": {"agree": 5, "disagree": 0}, "on_each_pair's_order": {"agree": 9, "disagree": 0, "too_close_to_tell": 1}, "mean_difference": 0.124, "mean_absolute_difference_as_percent_of_the_mean_size": 4.9, "mean_absolute_difference_in_changes_between_members_as_percent_of_their_mean_size": 14.8}, "B2GP-PLYP-D3(BJ) against ωB97M-V": {"on_each_member's_sign": {"agree": 5, "disagree": 0}, "on_each_pair's_order": {"agree": 7, "disagree": 3}, "mean_difference": 0.148, "mean_absolute_difference_as_percent_of_the_mean_size": 12.9, "mean_absolute_difference_in_changes_between_members_as_percent_of_their_mean_size": 82.6}, "CCSD(T) against ωB97M-V": {"on_each_member's_sign": {"agree": 3, "disagree": 0}, "on_each_pair's_order": {"agree": 3, "disagree": 0}, "mean_difference": 0.44, "mean_absolute_difference_as_percent_of_the_mean_size": 19.6, "mean_absolute_difference_in_changes_between_members_as_percent_of_their_mean_size": 42.4}}}]}